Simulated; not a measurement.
{"property": "XPS core-level shifts at a defect", "host": "β-Ga₂O₃", "formula": "Ga2O3", "space_group": "C2/m", "defect": "F on a site of O next to N on a site of O", "symbol": "F_O–N_O(0)", "charge": 0, "series": ["Core-level shifts of F in β-Ga₂O₃", "Core-level shifts of N in β-Ga₂O₃", "Core-level shifts of the host's atoms around a guest on a site of O next to N on a site of O in β-Ga₂O₃"], "method": "Every value is calculated by DFT, and not measured, in the plane-wave PAW program VASP 6.6.1. The cell has 170 sites, on a lattice from r²SCAN in our DFT code, with one mean-value k-point, a cutoff of 410 eV, a finer grid for the density than usual and the PAW files F, Ga_d_GW, N and O. The start is the lowest state of this charge in an earlier search of many sites, shapes and spins, in r²SCAN and HSE06. Its relaxation is in the meta-GGA r²SCAN, as a closed shell. That state's bonds, charges and core levels are used to choose at most three atoms, within 5.5 Å of the defect. On that structure, r²SCAN, the screened hybrid HSE06 and the GGA PBEsol give each one's binding energy as the difference of two total energies (ΔSCF), without and with a whole core hole. Its electron leaves the cell, the valence electrons relax, and the atoms and the other core electrons are held. The hole has no spin, and there is no spin–orbit coupling. Such an energy holds a constant of the PAW file, so only its shift is given, from a reference in the same supercell. Our own code aligns each cell with the perfect one by its far atoms' core levels, and takes out the potential of a charged defect's images, as Kumagai and Oba's point charges (Phys. Rev. B 89, 195205) in the crystal's calculated static permittivity. Bader charges are from critic2, with the smooth valence density summed in the whole density's basins, so they can differ from all-electron ones. The warm-ups start from neutral atoms' density, which in a charged cell draws a harmless warning from VASP's mixer (BRMIX).", "definitions": "A positive shift is to a higher binding energy. It's that between two peaks of one sample, with one Fermi level, in the limit of few defects. A defect that moves the Fermi level also moves all the peaks together, which isn't counted. A charged defect's own potential is counted, with no screening by free carriers or by a nearby defect of the other sign. The initial-state part is from the Kohn–Sham core level in the ground state, and the screening part is the rest, which is negative where the electrons screen the hole better than at the reference. The final state is the one that an SCF with a closed shell reached, and there are no satellites, widths or intensities. Few atoms lie beside a dilute defect, so a shift doesn't show that its peak could be seen. A small v is a vacancy.", "lab_check": "This method missed its lab check, whose mark was a mean miss of 25%. On 36 shifts of a host's atom with one or two known bonds changed, r²SCAN's mean miss was 0.63 eV, or 56% of the measured shifts' mean size (59% in HSE06 and 52% in PBEsol). Of the 34 that were measured at 0.3 eV or more, it gave 33 the right sign and 1 almost no shift, but it gave the smaller shift of Si–H in silicon the wrong sign. All are lines of O, C, Si, Ge or As, so no metal's line was checked, and none was measured at a lone defect in a bulk crystal. They are of the same bond at a surface, at an interface or in a film, where its strain, screening and charge differ. Our shift was too large in 13 of the 14 where our defect was charged (mostly O–H), and too small in 15 of the 22 where it was neutral. On 6 shifts between two forms of a guest, mostly in heavily doped or implanted samples, r²SCAN's mean miss was 2.55 eV (89%), with every sign right. Most of that miss is from two shifts in SiO₂ between forms of opposite charge, which it made about 2.5 times too large.", "known_error": "In our tests in r²SCAN, a cell about twice as large moved 35 shifts at 16 charged defects by a mean 0.02 eV (1.5% of their mean size) and at most 0.08, and 12 shifts at 6 neutral ones by a mean 0.04 eV (6%) and at most 0.15, at a deep defect in silicon. A cutoff of 600 eV with harder PAW files for the light elements moved 20 shifts by a mean 0.01 eV (0.7%). Like atoms' core levels in the perfect cells differ by up to 0.04 eV, and mostly by under 0.01, so a shift of under 0.1 eV means little. Searching 61 defects again, with three times the random moves, found a lower state at 7 of their 183 stable charges (4%).", "lines": [{"line": "F 1s", "atom": "F1", "which": "the defect's own F", "neighbours_in_r²SCAN": "3 Ga at 1.88 to 2.25 Å", "Bader_charge_in_r²SCAN_e": -0.79, "against": "the line of F_O(+1) in the same crystal", "shift_eV": {"r²SCAN": -0.71, "HSE06": -0.72, "PBEsol": -0.68}, "agreement_between_methods": "The three methods agree on the sign. They span 0.04 eV, or 6% of their mean size.", "parts_in_r²SCAN_eV": {"initial_state": -0.72, "screening": 0.01}, "alignment_and_images_included_in_r²SCAN_eV": -0.29, "reference_sites_in_r²SCAN": [{"neighbours": "3 Ga at 1.93 to 2.18 Å", "Bader_charge_e": -0.79}]}, {"line": "N 1s", "atom": "N2", "which": "the defect's own N", "neighbours_in_r²SCAN": "4 Ga at 1.88 to 1.97 Å", "Bader_charge_in_r²SCAN_e": -1.57, "against": "the line of N_O(-1) in the same crystal", "shift_eV": {"r²SCAN": 0.75, "HSE06": 0.77, "PBEsol": 0.72}, "agreement_between_methods": "The three methods agree on the sign. They span 0.05 eV, or 7% of their mean size.", "parts_in_r²SCAN_eV": {"initial_state": 0.75, "screening": 0.0}, "alignment_and_images_included_in_r²SCAN_eV": 0.3, "reference_sites_in_r²SCAN": [{"neighbours": "4 Ga at 1.85 to 1.97 Å", "Bader_charge_e": -1.59}]}, {"line": "Ga 2p", "atom": "Ga7", "which": "the Ga whose bonds the defect changes most, or one of several such, which is on or near a site of its own, 2.0 Å from the nearest part of the defect", "neighbours_in_r²SCAN": "5 O at 1.96 to 2.14 Å and 1 N at 1.97 Å", "Bader_charge_in_r²SCAN_e": 1.94, "against": "the line of Ga on the same kind of site in the perfect crystal", "shift_eV": {"r²SCAN": -0.39, "HSE06": -0.41, "PBEsol": -0.36}, "shift_from_the_mean_line_of_all_its_sites_eV": {"r²SCAN": -0.44, "HSE06": -0.46, "PBEsol": -0.43}, "agreement_between_methods": "The three methods agree on the sign. They span 0.05 eV, or 13% of their mean size.", "parts_in_r²SCAN_eV": {"initial_state": -0.28, "screening": -0.11}, "alignment_and_images_included_in_r²SCAN_eV": 0.0, "reference_sites_in_r²SCAN": [{"share": 0.5, "neighbours": "4 O at 1.84 to 1.87 Å", "Bader_charge_e": 1.91, "shift_from_the_mean_eV": 0.04}, {"is_this_atom's": true, "share": 0.5, "neighbours": "6 O at 1.94 to 2.08 Å", "Bader_charge_e": 2.0, "shift_from_the_mean_eV": -0.04}]}], "structure_in_r²SCAN": {"shape": "One F lies on a 3-fold site of O, with 3 Ga at 1.88 to 2.25 Å. One N lies on a 4-fold site of O, with 4 Ga at 1.88 to 1.97 Å. Those two atoms are 2.72 Å apart. The site of O that holds F is of kind 3 of 3, which has 3 Ga at 1.84 to 1.94 Å in the perfect crystal. The site of O that holds N is of kind 1 of 3, which has 4 Ga at 1.87 to 2.07 Å in the perfect crystal.", "largest_force_eV_per_Å": 0.02, "triplet_above_the_closed_shell_at_this_structure_and_k_point_eV": 3.51, "nearest_and_most_shifted_atoms": {"columns": "atom, x, y and z (Å from the defect's middle), Bader charge (e), and initial-state shift (eV; F 1s, Ga 2p, N 1s and O 1s) from its own site in the perfect crystal, or for one of the defect's own atoms from its reference", "rows": ["F1 0.281 0.000 -1.331 -0.79 -0.72", "N2 -0.281 0.000 1.331 -1.57 +0.75", "Ga3 -1.598 0.000 2.670 +1.83 -0.30", "Ga4 -0.322 -0.002 -3.114 +1.94 +0.52", "Ga5 -0.200 1.577 0.197 +1.93 +0.04", "Ga6 -0.198 -1.581 0.199 +1.93 +0.04", "Ga7 1.527 0.000 2.103 +1.94 -0.28", "O8 1.771 -1.586 0.695 -1.31 -0.27", "O9 1.773 1.585 0.691 -1.31 -0.26", "O10 -1.269 1.534 -3.190 -1.29 +0.24", "O11 -1.271 -1.536 -3.188 -1.29 +0.23", "O12 -2.056 -1.527 -0.359 -1.30 -0.02", "O13 -2.058 1.525 -0.362 -1.30 -0.02", "O14 1.244 -1.545 3.281 -1.30 -0.14", "O15 1.251 1.549 3.282 -1.30 -0.14", "O16 2.610 -1.513 -2.370 -1.30 +0.00", "O17 1.102 0.001 -4.252 -1.30 +0.20"]}, "references": {"F_O(+1)": "One F lies on a 3-fold site of O, with 3 Ga at 1.93 to 2.18 Å. The site of O that holds F is of kind 3 of 3, which has 3 Ga at 1.84 to 1.94 Å in the perfect crystal.", "N_O(-1)": "One N lies on a 4-fold site of O, with 4 Ga at 1.85 to 1.97 Å. The site of O that holds N is of kind 1 of 3, which has 4 Ga at 1.87 to 2.07 Å in the perfect crystal."}, "primitive_cell_Å": ["0.0000 3.0398 0.0000", "-1.3888 0.0000 5.6410", "6.1283 -1.5199 0.0022"], "supercell_matrix": [[-2, -2, -1], [-4, 1, 0], [1, -1, -2]], "nearest_image_Å": 12.6}, "run_times": ["r²SCAN relaxation in VASP, with core levels and a triplet's single point, 3 runs (170 atoms): 1,278 to 2,242 s each on 16 vCPUs (AMD EPYC).", "r²SCAN relaxation of the perfect cell in VASP, with core levels (170 atoms): 1,010 s on 16 vCPUs (AMD EPYC).", "r²SCAN single point in VASP, and its Bader charges in critic2, 4 runs (170 atoms): 459 to 614 s each on 16 vCPUs (AMD EPYC, Intel Xeon).", "r²SCAN single points without a core hole and with each, in VASP, from a semilocal warm-up, 5 runs (170 atoms): 901 to 2,180 s each on 16 vCPUs (AMD EPYC).", "HSE06 single point without a core hole, in VASP, from a semilocal warm-up, 4 runs (170 atoms): 2,408 to 3,165 s each on 16 vCPUs (AMD EPYC, Intel Xeon).", "HSE06 single point with a core hole, in VASP, from a semilocal warm-up, 10 runs (170 atoms): 2,048 to 3,736 s each on 16 vCPUs (AMD EPYC, Intel Xeon).", "PBEsol single points without a core hole and with each, in VASP, from a semilocal warm-up, 5 runs (170 atoms): 427 to 2,366 s each on 16 vCPUs (AMD EPYC, Intel Xeon).", "PBEsol single point without a core hole, in VASP, from a semilocal warm-up (170 atoms): 371 s on 16 vCPUs (AMD EPYC)."]}